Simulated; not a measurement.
{"formula": "Sr2AuUS5", "space_group": "Cmc2_1", "property": "Mössbauer parameters", "of": {"nucleus": "197Au"}, "method": {"name": "r²SCAN", "program": "dft", "known_error": "Those of linear gold(I) were 11 to 38% too small, and those of square-planar gold(III) up to 1.9 mm/s off, most of all where the measured one is near zero. These runs use the DFT code's usual PAW data, as the ground state did."}, "notes": ["The hyperfine field rests on the calculated magnetic order, leaves out its orbital and dipolar parts, which can be as large, and isn't given as a value. It has hardly been tested at this nucleus, and may be several times off.", "Spin–orbit coupling is left out, which can move the gradients at and beside Au and U. In our tests it moved some heavy elements' by next to nothing, and Bi's in Bi₂Se₃ by over half.", "The gradients are those of the magnetic state, whose order, uneven filling of the orbitals or slight distortion can give a site a gradient or an asymmetry that the structure's symmetry forbids.", "Where the asymmetry is near 1, the signs and Vzz's axis say little.", "The remaining notes are on the crystal's structure and ground state.", "A partly filled 5f shell has several states in r²SCAN, and a calculation can end in one that is up to 0.1 eV per atom above the lowest, with another gap and another ranking of the magnetic orders.", "The ground state's moments on uranium are the spins alone, without the orbital moments that spin–orbit coupling brings. The real moments on uranium, and their order, may be quite different, or they may vanish.", "r²SCAN puts the filled 5f levels of uranium too high and the empty ones too low, which can close a gap, and then makes its magnetic order unreliable.", "r²SCAN can give a metal moments that are too large, or that the real one lacks, and can choose the wrong order."], "caution": "The crystal's structure or ground state is in some doubt; see the notes after the results.", "structure": {"cell": {"a": 4.031, "b": 17.471, "c": 12.382}, "sites": [["Sr", "4a", 0, 0.1086, 0], ["Sr", "4a", 0, 0.1189, 0.3667], ["Au", "4a", 0, 0.4523, 0.2402], ["U", "4a", 0, 0.2039, 0.6714], ["S", "4a", 0, 0.057, 0.6294], ["S", "4a", 0, 0.2885, 0.0268], ["S", "4a", 0, 0.2969, 0.3164], ["S", "4a", 0, 0.3533, 0.6791], ["S", "4a", 0, 0.4982, 0.92]], "relaxed_in": "r²SCAN", "starting_structure": "a calculated one from the Alexandria database"}, "values": {"sites": {"Au": {"isomer_shift_mm_per_s": null, "quadrupole_splitting_mm_per_s": 3.57, "Vzz_1e21_V_per_m2": 30.3, "asymmetry": 0.83, "Vzz_axis": "at 89° to its shortest bond (to S)", "contact_hyperfine_field_T": null}}}, "ground_state": {"method": "r²SCAN", "program": "dft", "energy_above_hull_meV_per_atom": 54, "magnetic_order": "ferromagnetic", "kind_of_order_is_decided_in_this_method": false}, "notes_on_the_results": {"notes": ["The parameters are for atoms at rest. Velocities are for the γ ray of 77.3 keV. The splitting has the sign of eQVzz, for the ground level's tabulated quadrupole moment Q of +547 mb (Stone, IAEA, INDC(NDS)-0833, 2021).", "At Au the isomer shift comes out as −0.10 mm/s.", "At Au the calculation gives a contact hyperfine field of −3.9 T, counted as positive along the crystal's net spin moment.", "By Löwdin's projections in the DFT code, Au's d orbitals hold 9.61 electrons, and dxy + dx²−y² − (dxz + dyz)/2 − dz² is −0.09, with z along the axis of Vzz. These counts move charge from anions to cations, so they compare only between sites with like neighbours, and to about 0.03 electron. A positive imbalance makes Vzz more positive, but uneven p orbitals, which aren't counted, often outweigh it.", "The isomer shift is against a source in Pt, from the density at the nucleus by a straight line that is fitted to the measured shifts of 12 sites. It misses those by nearly a fifth of their range, so the shift isn't given as a value.", "The remaining notes are on the crystal's structure and ground state.", "The magnetic order is undecided, since the lowest states are too close to rank with confidence."]}, "run_times": {"this_property": ["r²SCAN single point with electric field gradients (18 atoms, 540 k-points, spin-polarised): 5.3 min on 16 vCPUs (Intel Xeon).", "r²SCAN single point with electric field gradients on a coarser k-mesh as a check (18 atoms, 192 k-points, spin-polarised): 4.8 min on 4 vCPUs (Intel Xeon).", "r²SCAN single point (18 atoms, 192 k-points, spin-polarised): 3.8 min on 16 vCPUs (Intel Xeon).", "Together these used 2.7 vCPU-hours."]}}